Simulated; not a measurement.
{"formula": "Zr2NiAl2", "space_group": "C2/c", "property": "optical response and colour of a metal", "method": {"name": "r²SCAN", "program": "dft", "known_error": "In our tests on 21 metals, its reflectance near 633 nm missed the measured one by 4 percentage points in the median, but by 19 to 28 in copper, TiN and AuAl₂, and in an earlier test by 38 in VN."}, "notes": ["The spectrum is that of independent particles, without local fields or spin–orbit coupling. The free electrons' damping isn't calculated, but taken as 0.1 eV. The transitions between bands are smeared by 0.1 eV, and their lifetimes, which would smooth peaks and dips, are left out.", "A reflectance is a flat surface's at normal incidence, and the colour is that of its mirror reflection in daylight. They and ε are means over polarisations. The film is free-standing and has that mean ε, and the sunlight is AM1.5G. The sphere is far smaller than the wavelength, and a value for a range is a mean over photon energy.", "The lowest plasmon is taken as the first energy at which ε₁ rises through zero with an ε₂ under 2, or under 5 if that zero is sharp. The strongest peak of energy loss can lie far higher. Over 8 eV ε₁ often grazes zero, so the plasmon can be many eV wide, and another zero could have counted. Its energy hasn't been tested against measurement."], "values": {"unscreened_plasma_energy_of_free_electrons_eV": 2.72, "least_unscreened_plasma_energy_over_polarisations_eV": 2.04, "polarisation_of_plasmon_and_onset": "in the direction in which the crystal conducts best", "lowest_plasmon_eV": 16.18, "interband_onset_eV": null, "reflectance_percent": {"450 nm": 47, "550 nm": 45, "633 nm": 48, "650 nm": 49}, "permittivity_at_633_nm": {"ε1": 0.64, "ε2": 15}, "interband_ε2": {"0.5 eV": 57, "0.75 eV": 50, "1 eV": 40, "1.25 eV": 29, "1.5 eV": 21, "2 eV": 14, "3 eV": 13, "5 eV": 9.4}, "colour_CIELAB": {"L*": 73, "a*": 2, "b*": -1, "C*": 2}, "sunlight_absorbed_by_an_opaque_piece_percent": 45, "daylight_through_a_10_nm_film_percent": 31, "width_of_hyperbolic_range_eV": 0.0, "absorption_of_a_small_sphere_in_water_um2_per_um3": {"400 to 700 nm": 16, "700 to 1350 nm": 5.9}, "mean_interband_ε2_from_800_to_2500_nm": 39}, "structure": {"cell": {"a": 9.477, "b": 5.509, "c": 6.896, "beta": 103.84}, "sites": [["Zr", "8f", 0.1425, 0.1046, 0.144], ["Ni", "4e", 0, 0.6909, 0.25], ["Al", "8f", 0.1237, 0.3881, 0.4902]], "relaxed_in": "r²SCAN", "starting_structure": "a calculated one from the Alexandria database"}, "ground_state": {"method": "r²SCAN", "program": "dft", "energy_above_hull_meV_per_atom": 99, "magnetic_order": "none"}, "notes_on_the_results": {"notes": ["The free electrons' plasma energy is 2.72 eV (3.2 along b, 2.8 at 12° from c and 2.0 at 25° from a). The plasmon is given for light polarised in the direction in which the crystal conducts best. That polarisation's ε₁ first rises through zero at 0.65 eV, but with an ε₂ of 40 that is too damped to count as a plasmon. The lowest zero that is sharp, or has little loss, is the plasmon at 16.18 eV.", "For light polarised in the direction in which the crystal conducts best, the ε₂ of the transitions between bands is already over 1 at 0.3 eV, the lowest energy that is looked at, so no onset is given. A clear window, in which it stays under 1 just above the plasmon, is looked for only where the plasmon lies under 5 eV.", "At 633 nm, by axis, ε is −1.5 + 13i along c, 1.6 + 16i perpendicular to the bc plane and 1.8 + 15i along b.", "The absorption of a small sphere of it in water has no strong, clear peak between 0.5 and 5 eV, but rises to 48 μm² per μm³ by 5 eV. The sphere's plasmon needs ε₁ near −3.5 and a small ε₂.", "From 3.28 eV to 4.30 eV, ε₁ is negative for one polarisation and positive for another, and that is the widest of several such stretches. But to count as hyperbolic it has to be larger in size than ε₂ in both, and no such range is 0.05 eV wide. Within that stretch it comes nearest at 3.52 eV, where ε is −1.3 + 12i along a and 1.1 + 10i perpendicular to the ab plane."]}, "run_times": {"this_property": ["r²SCAN single point with independent-particle optics (10 atoms, 384 k-points, 132 bands, k·p interpolation between the k-points): 1.7 min on 16 vCPUs (Intel Xeon)."]}}